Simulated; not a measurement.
{"formula": "CsPbTaO4", "space_group": "P2_1/m", "property": "effective masses", "method": {"name": "r²SCAN+rVV10 without spin–orbit coupling or phonons, as the bare bands' conductivity masses, averaged over each edge's carriers at 300 K", "program": "The DFT code and BoltzTraP2 26.3.1", "known_error": "Without spin–orbit coupling, masses in compounds of Tl, Pb, Bi, Po or At can be far off, and in our tests on two lead chalcogenides were about four times the measured ones or more."}, "notes": ["A carrier's mass is the harmonic mean over directions.", "The distance to the next band is the least at one k-point, among the states within 0.1 eV of the edge.", "Spin–orbit coupling on its heavy atoms can change the masses markedly.", "Coordinates of k are in the reciprocal axes of the conventional cell.", "The remaining notes are on the crystal's structure and ground state.", "In a wide-gap oxide of Ti, V, Nb, Ta, Mo or W, the gap in r²SCAN+rVV10 is typically 0 to 15% below the measured edge of absorption, by our tests.", "With spin–orbit coupling a gap in r²SCAN+rVV10 is usually too narrow, so it needn't be nearer the real one than the gap without."], "caution": "The crystal's structure or ground state is in some doubt; see the notes after the results.", "values": {"electron_mass_mₑ": 0.65, "electron_masses_by_direction_mₑ": {"at 7° from a": 0.44, "along b": 0.52, "at 7° from the normal to the ab plane": 2.4}, "electron_density_of_states_mass_mₑ": 1.2, "effective_density_of_conduction_states_at_300_K_per_cm3": 3.4e+19, "conduction_bottom_at": "near k = (0.5, 0.23, −0.5)", "distance_to_the_next_conduction_band_eV": 0.73, "hole_mass_mₑ": 1.8, "hole_masses_by_direction_mₑ": {"at 4° from a": 0.76, "along b": 3.6, "at 4° from the normal to the ab plane": 10}, "hole_density_of_states_mass_mₑ": 2.3, "effective_density_of_valence_states_at_300_K_per_cm3": 9e+19, "valence_top_at": "zone-boundary point k = (0.5, 0, 0)", "distance_to_the_next_valence_band_eV": 0.08}, "structure": {"cell": {"a": 5.807, "b": 6.291, "c": 8.853, "beta": 116.41}, "sites": [["Cs", "2e", 0.0958, 0.25, 0.4115], ["Pb", "2e", 0.3759, 0.25, 0.0729], ["Ta", "2e", 0.7484, 0.25, 0.7968], ["O", "2e", 0.9641, 0.25, 0.7007], ["O", "2e", 0.9595, 0.25, 0.0297], ["O", "4f", 0.4543, 0.5033, 0.2667]], "relaxed_in": "r²SCAN+rVV10", "starting_structure": "a calculated one from the Alexandria database"}, "ground_state": {"method": "r²SCAN+rVV10", "program": "dft", "energy_above_hull_meV_per_atom": 126, "magnetic_order": "none"}, "notes_on_the_results": {"notes": ["The remaining notes are on the crystal's structure and ground state.", "The crystal's relaxation moved far from the starting structure."]}, "run_times": {"this_property": ["r²SCAN+rVV10 single point with band energies, 5 runs (14 atoms, 36 k-points): from 9 s (bands at 63 k-points) to 28 s (bands at 320 k-points) on 16 vCPUs (Intel Xeon), summing to 95 s.", "r²SCAN+rVV10 single point with band energies, 2 runs (14 atoms, 36 k-points): 18 s (bands at 1 k-point) and 35 s (bands at 14 k-points) on 4 vCPUs (Intel Xeon).", "BoltzTraP2, band interpolation and Boltzmann transport (14 atoms, 6 bands, 515 irreducible k-points): 22 s on 4 vCPUs (Intel Xeon).", "Together these used 30 vCPU-minutes."]}}